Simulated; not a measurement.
{"formula": "NaSr2LaTi4O12", "space_group": "P-42m", "property": "spin–orbit splittings at the band edges", "method": {"name": "r²SCAN with spin–orbit coupling", "program": "dft", "known_error": "In our tests on 11 semiconductors with no atom heavier than tellurium, r²SCAN's split-off energies were typically 5% under the measured ones (in Carrier and Wei, arXiv:cond-mat/0403409), while its gaps are usually too narrow, and its spin splittings have had only one test against measurement (Sakano et al., arXiv:1205.3005)."}, "notes": ["The bands, and so the gap, were made self-consistent with spin–orbit coupling, with no atom moved.", "The remaining notes are on the crystal's structure and ground state.", "The gap in r²SCAN is typically 20 to 30% too narrow, by our tests."], "values": {"r²SCAN_gap_without_the_coupling_eV": 2.28, "r²SCAN_gap_with_the_coupling_eV": 2.28, "valence_top_at": "M", "conduction_bottom_at": "M", "valence_spin_splitting_meV": 0, "valence_spin_splitting_coefficient_α_eV_Å": "under 0.05", "conduction_spin_splitting_meV": 0, "conduction_spin_splitting_coefficient_α_eV_Å": "under 0.05"}, "structure": {"cell": {"a": 5.478, "c": 7.826}, "sites": [["Na", "1a", 0, 0, 0], ["Sr", "1b", 0.5, 0.5, 0.5], ["Sr", "1c", 0, 0, 0.5], ["La", "1d", 0.5, 0.5, 0], ["Ti", "4m", 0, 0.5, 0.2479], ["O", "2e", 0.5, 0, 0], ["O", "2f", 0.5, 0, 0.5], ["O", "4n", 0.223, 0.223, 0.249], ["O", "4n", 0.2871, 0.2871, 0.7545]], "relaxed_in": "r²SCAN", "starting_structure": "a calculated one from the Materials Project"}, "ground_state": {"method": "r²SCAN", "program": "dft", "energy_above_hull_meV_per_atom": 14, "magnetic_order": "none"}, "notes_on_the_results": {"notes": ["Without the coupling, neither edge is a threefold level that lies clear of the other bands, so no split-off energy is given.", "Spins at the valence edge: the band's two branches lie within 1 meV of each other. Near M they have no splitting that is linear in k, or one with a coefficient under 0.05 eV Å.", "Spins at the conduction edge: the band's two branches lie within 1 meV of each other. Near M they have no splitting that is linear in k, or one with a coefficient under 0.05 eV Å. The fit gives about 0.005, which is too small to be resolved here."]}, "run_times": {"this_property": ["r²SCAN+SOC single point with band energies (20 atoms, 36 k-points, with a search for the band edges over many further k-points): 43 s on 16 vCPUs (Intel Xeon)."]}}